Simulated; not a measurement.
{"formula": "C26H38N2", "space_group": "P-1", "property": "band gap", "method": {"name": "HSE06, without phonons or spin–orbit coupling, but for the values that name the coupling", "program": "dft", "known_error": "In our tests on crystals of molecules or rare-gas atoms, HSE06's gap was 2 to 4.6 eV narrower than our G₀W₀'s and 3.8 narrower than one measured band gap, though 0.3 above one edge of absorption."}, "notes": ["HSE06's band edges were sought on its k-mesh, at points where the ground state's bands lie at or near their edges, and where its own levels pointed to a narrower gap. So a place that symmetry doesn't fix is usually taken from those bands, and is only rough.", "Coordinates of k are in the reciprocal axes of the conventional cell."], "values": {"band_gap_eV": 5.0, "gap_type": "indirect", "valence_top_at": "zone-boundary point k = (0, 0.5, −0.5)", "conduction_bottom_at": "near k = (0.43, −0.36, 0.39)", "least_direct_gap_eV": 5.04, "least_direct_gap_at": "near k = (0.43, −0.36, 0.39)", "band_gap_with_spin_orbit_eV": 5.0}, "structure": {"cell": {"a": 6.066, "b": 9.256, "c": 10.55, "alpha": 113.83, "beta": 93.34, "gamma": 96.09}, "sites": [["C", "2i", 0.0154, 0.1247, 0.2237], ["C", "2i", 0.0442, 0.5942, 0.7184], ["C", "2i", 0.1288, 0.2906, 0.245], ["C", "2i", 0.1555, 0.3454, 0.026], ["C", "2i", 0.235, 0.2793, 0.1143], ["C", "2i", 0.2636, 0.3386, 0.9112], ["C", "2i", 0.294, 0.898, 0.4565], ["C", "2i", 0.31, 0.3516, 0.3696], ["C", "2i", 0.323, 0.0622, 0.5758], ["C", "2i", 0.422, 0.2006, 0.0797], ["C", "2i", 0.421, 0.737, 0.239], ["C", "2i", 0.4538, 0.265, 0.8803], ["C", "2i", 0.4706, 0.8061, 0.0346], ["H", "2i", 0.0316, 0.5271, 0.3026], ["H", "2i", 0.0088, 0.4049, 0.047], ["H", "2i", 0.07, 0.8649, 0.6852], ["H", "2i", 0.1079, 0.9277, 0.8683], ["H", "2i", 0.1135, 0.5909, 0.6241], ["H", "2i", 0.1375, 0.0427, 0.2126], ["H", "2i", 0.124, 0.8685, 0.4039], ["H", "2i", 0.183, 0.6306, 0.8003], ["H", "2i", 0.202, 0.3944, 0.8459], ["H", "2i", 0.2094, 0.0638, 0.6527], ["H", "2i", 0.2344, 0.362, 0.464], ["H", "2i", 0.2424, 0.7037, 0.203], ["H", "2i", 0.2806, 0.1497, 0.5347], ["H", "2i", 0.3192, 0.8082, 0.4985], ["H", "2i", 0.3226, 0.8645, 0.0568], ["H", "2i", 0.395, 0.4692, 0.387], ["H", "2i", 0.4348, 0.2712, 0.355], ["H", "2i", 0.4878, 0.1457, 0.1444], ["H", "2i", 0.4718, 0.6457, 0.2731], ["N", "2i", 0.4495, 0.8941, 0.3555]], "relaxed_in": "r²SCAN+rVV10", "starting_structure": "a measured one from the Crystallography Open Database"}, "ground_state": {"method": "r²SCAN+rVV10", "program": "dft", "energy_above_hull_meV_per_atom": 104, "band_gap_eV": 3.99, "magnetic_order": "none"}, "notes_on_the_results": {"notes": ["Spin–orbit coupling doesn't change the gap in r²SCAN on this structure, and so is taken not to change HSE06's.", "The remaining notes are on the crystal's structure and ground state.", "Its volume ends 6% smaller than in the measured structure from which it began. The calculation leaves out thermal and zero-point expansion."]}, "run_times": {"this_property": ["HSE06 single point with band energies (66 atoms, 12 k-points, bands at 8 k-points): 51 s on 16 vCPUs (Intel Xeon).", "r²SCAN single point, 2 runs (66 atoms): 11 s (24 k-points) and 24 s (84 k-points) on 16 vCPUs (Intel Xeon).", "r²SCAN single point with band energies, 3 runs (66 atoms, 24 k-points): from 15 s (bands at 15 k-points) to 43 s (bands at 86 k-points) on 16 vCPUs (Intel Xeon), summing to 75 s.", "r²SCAN+SOC single point with band energies (66 atoms, 24 k-points, with a search for the band edges over many further k-points): 30 s on 16 vCPUs (Intel Xeon).", "Together these used 51 vCPU-minutes.", "Of these, the runs added for a study of the band edges with spin–orbit coupling (methods run: r²SCAN, r²SCAN+SOC) used 37 vCPU-minutes.", "A calculation may also rest on runs that weren't added for it."]}}